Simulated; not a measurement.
{"formula": "Y2Ti2O7", "space_group": "Fd-3m", "property": "the electronic and static permittivities, Born charges and optical vibrations at Γ", "method": {"name": "the dielectric response, starting from the crystal as relaxed in RPBE", "program": "our DFT code", "run_in": "RPBE", "as_run": ["Our DFT code calculated the response to a field and the vibrations at Γ by perturbation theory in RPBE, for the relaxed crystal."], "by_quantity": ["birefringence: RPBE, of the electrons alone, at long wavelengths; in size", "refractive index: RPBE, of the electrons alone, at long wavelengths"], "in_general": "Perturbation theory gives the electronic permittivity and, except in most magnets, the Born charges. Where it can't take the ground state's functional, another stands in. Harmonic vibrations give the ions' part. Against measurements, r²SCAN's electronic permittivity was typically 5% off (HSE06's 2%), at worst 31% high or 66% low, and the top frequency 3%. Across 120 crystals, r²SCAN's static permittivity was typically 4% off below 20, and 21% above. Our DFT code gives the electrons' response and force constants. A repeat uses VASP. Our own scripts take slopes where runs give only forces or Berry phases, impose symmetry and sum rules, find the modes, and apply Gonze and Lee's formulas."}, "notes": ["Our DFT code calculated the response to a field and the vibrations at Γ by perturbation theory in RPBE, for the relaxed crystal."], "caution": "Some of these results are doubtful; see the notes after them.", "structure": {"origin_choice": 2, "cell": {"a": 10.239}, "sites": [["Y", "16c", 0, 0, 0], ["Ti", "16d", 0.5, 0.5, 0.5], ["O", "8a", 0.125, 0.125, 0.125], ["O", "48f", 0.4206, 0.125, 0.125]], "relaxed_in": "RPBE", "starting_structure": "a measured one from the Crystallography Open Database"}, "values": {"electronic_permittivity": 5.93, "static_permittivity": null, "refractive_index": 2.435, "birefringence": 0, "lowest_optical_vibration_at_Γ_in_cm⁻¹": -106, "highest_vibration_at_Γ_without_the_longitudinal_shift_in_cm⁻¹": 732, "highest_vibration_at_Γ_with_the_longitudinal_shift_in_cm⁻¹": 732}, "notes_on_the_results": {"notes": ["Electronic permittivity ε∞, with the ions held: 5.93. Well below the gap and above the vibrations, the mean gives a refractive index of 2.435.", "Born charges in e, as means over directions: Y +3.97, Ti +6.65, O1 −2.69, O2 −3.09 (principal values −4.98, −2.45 and −1.85).", "The static permittivity is too unsure to count as a result. A vibration at Γ is imaginary, at 106i cm⁻¹, so in RPBE the crystal would distort, unless zero-point motion or heat holds it. The ions' response holds only at a minimum. Moving the atoms along the vibration at 106i cm⁻¹ would lower the space group to I4_1md, R3m or Ima2, or further, depending on how its components are combined. From the electrons and the real vibrations alone, the static permittivity would be 105.", "Optical vibrations at Γ, without the longitudinal shift, run from 106i to 732 cm⁻¹, and number 63. Other imaginary ones lie at 95i and 41i cm⁻¹. The lowest one's kinetic energy is 71% Ti and 25% O, and the highest one's 100% O. With the field that a long polar wave brings, the polar vibrations reach 679 cm⁻¹ at most, so the highest frequency is still the 732 of one that isn't polar.", "By site, the lowest vibration's kinetic energy is 71% Ti and 24% O2."], "on_the_method": {"caveats": ["The static permittivity is too unsure to count as a result. A vibration at Γ is imaginary, at 106i cm⁻¹, so in RPBE the crystal would distort, unless zero-point motion or heat holds it.", "Other imaginary ones lie at 95i and 41i cm⁻¹."]}}, "run_times": {"this_calculation": ["Our DFT code, RPBE DFPT Γ-point phonons, permittivity and Born charges with their ground state (22 atoms, 4×4×4 k-mesh, 6×6×6 k-mesh for the field's response in a reduced basis): 1.7 min on 16 vCPUs (AMD EPYC)."]}}